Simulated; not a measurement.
{"formula": "Pb2As3O6Cl", "space_group": "Pnma", "property": "band gap", "method": {"name": "HSE06, without phonons or spin–orbit coupling, but for the values that name the coupling", "program": "dft", "known_error": "In our tests on ten halides of Tl or Pb, HSE06 without spin–orbit coupling missed the measured gap by 0.3 eV on average, either way."}, "notes": ["HSE06's band edges were sought on its k-mesh, at points where the ground state's bands lie at or near their edges, and where its own levels pointed to a narrower gap. So a place that symmetry doesn't fix is usually taken from those bands, and is only rough.", "The change that spin–orbit coupling makes to the gap is from HSE06 made self-consistent with it.", "HSE06's band edges weren't searched for again with the coupling, so its gap with that may really be narrower.", "In our tests on five halides of Tl or Pb, HSE06's gap with the coupling was 0.4 to 1.0 eV narrower than the measured one.", "Coordinates of k are in the reciprocal axes of the conventional cell."], "caution": "The crystal's structure or ground state is in some doubt; see the notes after the results.", "structure": {"cell": {"a": 19.363, "b": 5.364, "c": 8.104}, "sites": [["Pb", "4c", 0.0583, 0.25, 0.1083], ["Pb", "4c", 0.358, 0.25, 0.3295], ["As", "4c", 0.0425, 0.25, 0.6769], ["As", "4c", 0.1794, 0.25, 0.4573], ["As", "4c", 0.3317, 0.25, 0.7527], ["O", "4c", 0.138, 0.25, 0.6526], ["O", "4c", 0.3952, 0.25, 0.6], ["O", "8d", 0.0448, 0.0081, 0.8233], ["O", "8d", 0.127, 0.0018, 0.3724], ["Cl", "4c", 0.2147, 0.25, 0.0431]], "relaxed_in": "r²SCAN+rVV10", "starting_structure": "a measured one from the Crystallography Open Database"}, "values": {"band_gap_eV": 4.56, "gap_type": "indirect", "valence_top_at": "near k = (0, 0, 0.17)", "conduction_bottom_at": "near k = (0, 0, 0.37)", "least_direct_gap_eV": 4.6, "least_direct_gap_at": "near k = (0, 0, 0.29)", "band_gap_with_spin_orbit_eV": 4.25, "gap_type_with_spin_orbit": "indirect, but nearly direct", "least_direct_gap_with_spin_orbit_eV": 4.28}, "ground_state": {"method": "r²SCAN+rVV10", "program": "dft", "energy_above_hull_meV_per_atom": 0, "band_gap_eV": 3.81, "band_gap_with_spin_orbit_eV": 3.51, "magnetic_order": "none"}, "notes_on_the_results": {"notes": ["At their nearest, the two edges' k-points lie 0.16 Å⁻¹ apart.", "The remaining notes are on the crystal's structure and ground state.", "The ground state's band edges weren't searched for again with spin–orbit coupling, so its gap with that may be too wide."]}, "run_times": {"this_property": ["HSE06 single point with band energies, 2 runs (48 atoms): 32 s (6 k-points, bands at 3 k-points) and 48 s (8 k-points, bands at 7 k-points) on 32 vCPUs (AMD EPYC).", "HSE06+SOC single point with band energies (48 atoms, 6 k-points, bands at 3 k-points): 3.9 min on 32 vCPUs (AMD EPYC).", "Together these used 2.8 vCPU-hours."]}}